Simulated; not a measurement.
{"formula": "C7H9NOS", "space_group": "P2_1/c", "property": "Bader charges", "method": {"name": "r²SCAN+rVV10, with Bader's analysis of the density", "program": "our DFT code", "known_error": "In our tests on over 100 crystals, our DFT code's and VASP's mean charges of an element differed by 0.01 e in the median, and by about 0.3 e at most, in perchlorates, where our DFT code's match a calculation with all the electrons."}, "notes": ["Sites are numbered by element in the order of the structure's list, and are given only where an element's atoms differ by 0.05 e or more.", "A Bader charge is not an oxidation state: in a salt it's usually smaller, and in an alloy it also counts how the atoms share the space.", "Our own script averages the atoms' charges, and gives any maximum of the density on a bond between two like atoms of a non-metal or metalloid to those atoms.", "The remaining notes are on the crystal's structure and ground state.", "In a crystal of molecules, the gap in r²SCAN+rVV10 was typically 35 to 45% narrower than by G₀W₀ in our tests."], "values": {"mean_charges_e": {"C": -0.05, "H": 0.14, "O": -1.35, "N": -1.4, "S": 1.82}, "charges_of_unlike_sites_e": {"C1": -0.21, "C2": -0.04, "C3": -0.03, "C4": -0.02, "C5": -0.01, "C6": -0.04, "C7": -0.02, "H1": 0.06, "H2": 0.47, "H3": 0.11, "H4": 0.48, "H5": 0.07, "H6": 0.03, "H7": 0.02, "H8": 0.02, "H9": 0.04}, "mean_basin_volumes_Å3": {"C": 10.9, "H": 6.0, "O": 17.2, "N": 16.5, "S": 14.7}}, "structure": {"cell": {"a": 4.948, "b": 25.166, "c": 7.31, "beta": 127.32}, "sites": [["C", "4e", -0.0322, 0.1486, 0.1195], ["C", "4e", 0.0883, 0.6169, 0.0951], ["C", "4e", 0.0543, 0.1521, 0.3391], ["C", "4e", 0.2586, 0.6098, 0.5334], ["C", "4e", 0.3163, 0.5776, 0.2454], ["C", "4e", 0.401, 0.5751, 0.4655], ["C", "4e", 0.4655, 0.5398, 0.1702], ["H", "4e", -0.026, 0.1207, 0.5746], ["H", "4e", 0.0598, 0.7248, 0.7939], ["H", "4e", 0.2279, 0.1827, 0.4558], ["H", "4e", 0.3426, 0.7247, 0.7328], ["H", "4e", 0.3283, 0.6078, 0.7053], ["H", "4e", 0.5492, 0.561, 1.082], ["H", "4e", 0.2775, 0.5103, 0.0495], ["H", "4e", 0.3166, 0.0185, 0.1847], ["H", "4e", 0.5853, 0.5458, 0.5869], ["O", "4e", 0.2874, 0.2384, 0.2096], ["N", "4e", 0.147, 0.7049, 0.7168], ["S", "4e", 0.1817, 0.1918, 0.0493]], "relaxed_in": "r²SCAN+rVV10", "starting_structure": "a measured one from the Crystallography Open Database"}, "ground_state": {"method": "r²SCAN+rVV10", "program": "our DFT code", "energy_above_hull_meV_per_atom": 191, "magnetic_order": "none"}, "notes_on_the_results": {"notes": ["The remaining notes are on the crystal's structure and ground state.", "Its volume ends 8% smaller than in the measured structure from which it began. The calculation leaves out thermal and zero-point expansion."]}, "run_times": {"this_property": ["Our DFT code, r²SCAN+rVV10 single point with Bader charges (76 atoms, 56 k-points): 45 s on 16 vCPUs (AMD EPYC)."]}}